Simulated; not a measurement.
{"formula": "Zr6CoAl2", "space_group": "P-62m", "property": "phonon-limited electrical resistivity", "method": {"name": "An attempt at harmonic phonons and their coupling to each spin's electrons by linear response in PBEsol, without spin–orbit coupling", "program": "dft", "known_error": "It leaves out magnons and disorder of the spins, and in our tests it gave 0.24 to 0.79 times the measured resistivities of seven magnets that are ordered at 300 K, and Fe's current a polarisation of 21%, against 77% measured in a film (arXiv:2412.20531)."}, "notes": ["It's in PBEsol since we don't run r²SCAN's linear response on magnets.", "The remaining notes are on the crystal's structure and ground state.", "r²SCAN puts the magnetic metals Cr, Fe and Co too low in energy beside many of their compounds, so one that has been made can seem unstable, most of all where that element is among its competing phases."], "caution": "The crystal's structure or ground state is in some doubt; see the notes after the results.", "structure": {"cell": {"a": 7.927, "c": 3.337}, "sites": [["Zr", "3f", 0.4018, 0, 0], ["Zr", "3g", 0.7519, 0, 0.5], ["Co", "1a", 0, 0, 0], ["Al", "2d", "1/3", "2/3", 0.5]], "relaxed_in": "r²SCAN", "starting_structure": "a calculated one from the Materials Project"}, "values": {"resistivity_300K_microohm_cm": null}, "ground_state": {"method": "r²SCAN", "program": "dft", "energy_above_hull_meV_per_atom": 9, "magnetic_order": "ferromagnetic", "kind_of_order_is_decided_in_this_method": false}, "notes_on_the_results": {"notes": ["No value is given. PBEsol loses its moments, so the response would be of another state than the ground state's. Either state may be the real one.", "The remaining notes are on the crystal's structure and ground state.", "The magnetic order is undecided, since the lowest states are too close to rank with confidence. DFT often gives a metal weak moments that the real one lacks, so this one's may not be real."]}, "run_times": {"this_property": ["PBEsol single point, 3 runs (9 atoms): from 11 s (63 k-points, spin-polarised) to 47 s (735 k-points, spin-polarised) on 4 vCPUs (Intel Xeon), summing to 75 s.", "PBEsol relaxation (9 atoms, 275 k-points, 5 steps): 17 s on 4 vCPUs (Intel Xeon Platinum 8488C).", "Together these used 6.1 vCPU-minutes."]}}